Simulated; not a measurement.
{"material": "amorphous SiO₂/largely crystalline HfO₂ with an oxide layer of 75% Zr and 25% Hg", "family": "dipole layers between amorphous silica and largely crystalline hafnia", "design": {"dopant": "Zr", "codopant": "Hg", "share": 25}, "added_cations_1e14_per_cm2": {"Hg": 1.81, "Zr": 5.44}, "method": "Learned potentials made this structure. NEP89 quenched the two films, and PET-MAD relaxed them, and then, with every mass set to 25 u, melted the middle of the stack at 5000 K, held it at 3200 K for 4.5 ps, cooled it to 1400 K in 9 ps and then to 100 K, and relaxed it. r²SCAN at 500 eV (PAW, Γ point, dipole correction) then relaxed it for up to 12 steps, towards 0.12 eV/Å. Atoms tagged 0 stayed where the potentials put them, and those tagged 2 moved as one body. The undoped stacks' and crystalline oxides' values were calculated beforehand in the DFT code, with the same PAW files. A threshold shift is the vacuum step of a blank, which is the same stack with a layer of HfO₂, less this stack's.", "check_against_measurements": "This method missed its check: for six elements, differences between mean shifts were 0.32 V off, where 0.25 was allowed and predicting no change gives 0.44. That supports a large change's direction, and not its size. The other quantities are unchecked. No measured shift was compared for Hg. No measured shift was compared for Zr.", "limits": "There is no silicon channel, gate metal or fixed charge, and the layer was put at the interface by hand. The potentials have no explicit long-range electrostatics. PET-MAD's energies favour large dipoles more than r²SCAN's do, so it probably exaggerates differences between layers. The slab's free faces can set its gap. The melt's height is fixed by an assumed volume for each oxide, which the added thickness mostly repeats.", "note": "This is one small glass. Its step scatters from glass to glass by 0.6 to 1.2 V, depending on the layer, so only the mean of many is a prediction. A state's shares are as the DFT code divides it among the atoms, and another division would give other shares.", "zero_of_the_shifts": "The blank only adds HfO₂ to HfO₂, which should shift nothing, yet its vacuum step lies 0.26 ± 0.05 V from that of the stack with no layer, for an unknown cause. So the zero of these shifts is unsure by about that much, and those from the blank were mostly more negative than the measured ones.", "threshold_shift_of_all_cells_V": {"mean": -0.465, "standard_error": 0.078, "cells": 104, "mean_from_the_stack_with_no_layer": -0.166}, "r2SCAN": {"vacuum_step_hafnia_less_silica_eV": -1.806, "slab_gap_eV": 3.152, "highest_filled_state_shares": {"Si": 0.01, "O": 0.95, "Hf": 0.04, "Zr": 0.01, "Hg": 0.0}, "lowest_empty_state_shares": {"Si": 0.01, "O": 0.47, "Hf": 0.04, "Zr": 0.06, "Hg": 0.42}, "threshold_shift_V": 0.326, "largest_force_left_eV_per_angstrom": 0.402, "dopants": {"Hg": {"effective_coordination_number": 2.31, "oxygen_bond_angstrom": 2.053, "share_of_its_oxygens_on_Si": 0.2, "share_of_its_oxygens_on_Hf": 0.2}, "Zr": {"effective_coordination_number": 5.57, "oxygen_bond_angstrom": 2.1, "share_of_its_oxygens_on_Si": 0.3, "share_of_its_oxygens_on_Hf": 0.74}}, "Si_O_Si_bridges": 42, "oxygens_on_one_Si": 12, "O_O_bonds": 0}, "structure_from_the_learned_potentials": {"cell_angstrom": [10.5, 10.5, 29.0], "elements": "Si O Si O O O O O O Si O O Si O O O Si O O O Si O O O Si O O O O O Si O Si Si Si Si Si Si O O O O O Si Si O O O Si O O Si O Si Si O O Si O Si O O O O Si O O O O O Si O O Hf O O O O O O O O Hf Hf O Hf O O Hf O O O O O O O O O Hf Hf Hf Hf Hf Hf Hf O Hf O O O O O Hf Hf Hf Hf O O O Hf O O O Hf O O O Hf O O O O O Hf Hf O O O O Hf O Hf O O O O O O O Zr Hg Zr O O Zr O O O Zr Zr O Hg O O Zr O", "tags": "0010100110000100011111110000010100001110001101101101011001100100011011102112212211121121212121122212121112211112112122112222112222121221121212211111111111111111111111", "positions_angstrom": [[4.132, 8.754, 5.92], [2.688, 8.373, 5.218], [0.227, 5.148, 17.036], [7.721, 10.191, 6.281], [10.393, 8.475, 19.609], [3.812, 10.216, 6.528], [1.936, 1.716, 6.038], [4.396, 2.628, 10.223], [4.03, 9.172, 12.246], [5.612, 3.394, 6.632], [0.353, 2.418, 8.128], [10.269, 0.332, 6.634], [8.254, 7.881, 8.456], [9.652, 2.534, 10.277], [8.756, 3.938, 7.891], [3.432, 5.638, 8.338], [9.342, 2.672, 8.722], [2.493, 1.282, 11.048], [9.947, 6.915, 11.765], [6.85, 3.225, 10.698], [4.35, 8.883, 10.679], [5.343, 5.232, 10.204], [8.709, 3.26, 12.526], [1.537, 6.3, 10.139], [0.407, 1.832, 6.59], [3.043, 1.366, 8.308], [9.001, 9.326, 8.438], [4.945, 4.82, 6.209], [0.233, 7.231, 5.54], [7.273, 6.092, 11.849], [9.237, 6.753, 5.978], [3.297, 8.062, 9.77], [8.638, 3.799, 6.264], [2.546, 6.866, 8.963], [3.883, 5.871, 6.783], [1.753, 7.31, 6.066], [0.895, 6.109, 11.643], [7.151, 2.818, 12.232], [4.483, 10.37, 9.996], [9.83, 2.774, 5.763], [2.514, 5.866, 5.888], [5.71, 3.415, 8.236], [0.502, 1.933, 12.511], [2.107, 1.642, 12.607], [7.04, 8.724, 6.062], [9.086, 4.907, 10.454], [2.365, 0.221, 13.434], [8.46, 1.379, 8.244], [5.555, 3.669, 9.823], [10.453, 10.126, 17.728], [4.424, 7.41, 6.808], [8.621, 6.332, 11.022], [5.634, 8.903, 5.258], [5.712, 6.301, 11.406], [9.778, 3.701, 11.37], [9.16, 6.843, 7.601], [8.917, 5.226, 5.55], [3.598, 1.265, 9.864], [8.129, 7.404, 9.941], [3.354, 1.25, 6.739], [6.888, 8.104, 7.584], [0.611, 4.5, 11.86], [7.098, 3.296, 5.967], [4.581, 2.198, 6.228], [8.854, 0.055, 7.394], [2.855, 2.796, 13.481], [6.423, 3.551, 13.515], [1.863, 7.658, 7.685], [1.836, 1.757, 15.777], [5.593, 7.833, 10.805], [3.617, 9.749, 13.679], [8.114, 7.74, 5.315], [8.99, 1.521, 23.727], [6.522, 8.4, 18.726], [5.414, 3.516, 18.596], [6.181, 1.519, 23.778], [8.991, 5.024, 23.725], [2.468, 8.536, 20.019], [1.251, 3.27, 21.966], [3.746, 8.52, 23.728], [1.171, 7.921, 16.034], [8.819, 8.667, 15.748], [5.659, 5.218, 14.451], [10.285, 10.268, 23.354], [10.386, 4.993, 20.173], [3.666, 3.113, 19.555], [3.741, 1.526, 23.723], [7.857, 5.057, 20.098], [7.618, 1.521, 22.255], [7.85, 1.456, 20.139], [3.782, 6.769, 21.769], [6.828, 1.276, 16.519], [8.997, 8.522, 23.728], [0.439, 6.441, 18.09], [10.345, 1.545, 19.439], [3.738, 5.024, 23.729], [6.18, 5.019, 23.779], [3.776, 3.277, 21.769], [9.407, 3.355, 19.648], [5.035, 6.77, 23.354], [1.247, 8.493, 17.944], [2.37, 5.022, 22.253], [4.325, 9.108, 16.564], [6.783, 4.94, 18.291], [9.434, 6.652, 19.705], [6.501, 3.271, 21.965], [10.288, 6.77, 23.35], [2.799, 2.919, 17.76], [8.004, 0.528, 14.476], [2.502, 1.464, 20.089], [5.557, 6.447, 18.937], [9.027, 3.269, 21.771], [6.565, 1.65, 18.547], [7.955, 6.905, 15.975], [7.618, 5.021, 22.254], [9.328, 10.248, 19.651], [9.03, 10.269, 21.77], [0.932, 5.021, 23.776], [7.806, 10.177, 18.281], [3.774, 10.298, 19.606], [0.931, 1.519, 23.782], [6.187, 8.522, 23.78], [6.504, 10.27, 21.962], [5.031, 3.271, 23.352], [7.914, 8.508, 20.194], [8.004, 6.855, 18.146], [6.506, 6.772, 21.968], [5.038, 10.269, 23.353], [1.254, 10.271, 21.966], [3.781, 10.267, 21.771], [4.916, 3.013, 15.472], [9.031, 6.772, 21.768], [0.152, 3.727, 17.87], [2.374, 8.522, 22.254], [2.367, 1.521, 22.255], [4.998, 1.442, 19.828], [5.015, 8.633, 20.017], [1.257, 6.772, 21.96], [3.773, 5.462, 15.144], [10.281, 3.269, 23.354], [3.0, 5.031, 20.012], [7.623, 8.521, 22.256], [0.938, 8.519, 23.777], [6.946, 6.717, 14.332], [7.932, 3.216, 18.236], [5.212, 10.184, 18.044], [4.751, 10.492, 14.666], [3.335, 7.705, 17.653], [6.605, 1.331, 12.545], [1.113, 1.598, 17.615], [7.977, 9.549, 12.814], [2.975, 3.36, 15.506], [9.833, 1.654, 16.353], [1.453, 4.982, 15.936], [6.109, 1.586, 14.628], [3.408, 8.49, 14.719], [6.059, 8.174, 16.68], [1.719, 6.617, 12.929], [2.184, 6.72, 14.856], [8.629, 0.016, 16.376], [2.587, 10.221, 17.805], [10.246, 1.948, 14.38], [4.858, 5.956, 12.704], [9.424, 5.536, 16.155], [3.75, 6.907, 19.622], [6.578, 5.255, 16.357]]}, "structure_after_r2SCAN": {"cell_angstrom": [10.5, 10.5, 29.0], "elements": "Si O Si O O O O O O Si O O Si O O O Si O O O Si O O O Si O O O O O Si O Si Si Si Si Si Si O O O O O Si Si O O O Si O O Si O Si Si O O Si O Si O O O O Si O O O O O Si O O Hf O O O O O O O O Hf Hf O Hf O O Hf O O O O O O O O O Hf Hf Hf Hf Hf Hf Hf O Hf O O O O O Hf Hf Hf Hf O O O Hf O O O Hf O O O Hf O O O O O Hf Hf O O O O Hf O Hf O O O O O O O Zr Hg Zr O O Zr O O O Zr Zr O Hg O O Zr O", "tags": "0010100110000100011111110000010100001110001101101101011001100100011011102112212211121121212121122212121112211112112122112222112222121221121212211111111111111111111111", "positions_angstrom": [[4.132, 8.754, 5.92], [2.688, 8.373, 5.218], [-0.163, 4.925, 16.96], [7.721, 10.191, 6.281], [9.831, 8.291, 19.459], [3.812, 10.216, 6.528], [1.936, 1.716, 6.038], [4.279, 2.705, 10.219], [3.764, 9.156, 12.251], [5.612, 3.394, 6.632], [0.353, 2.418, 8.128], [10.269, 0.332, 6.634], [8.254, 7.881, 8.456], [9.583, 2.485, 10.274], [8.756, 3.938, 7.891], [3.432, 5.638, 8.338], [9.342, 2.672, 8.722], [2.322, 1.338, 10.965], [9.858, 6.886, 11.656], [6.727, 3.233, 10.719], [4.252, 8.916, 10.71], [5.359, 5.288, 10.121], [8.538, 3.208, 12.566], [1.517, 6.28, 10.115], [0.407, 1.832, 6.59], [3.043, 1.366, 8.308], [9.001, 9.326, 8.438], [4.945, 4.82, 6.209], [0.233, 7.231, 5.54], [7.184, 6.133, 11.913], [9.237, 6.753, 5.978], [3.284, 8.066, 9.76], [8.638, 3.799, 6.264], [2.546, 6.866, 8.963], [3.883, 5.871, 6.783], [1.753, 7.31, 6.066], [0.796, 6.076, 11.57], [6.974, 2.825, 12.248], [4.398, 10.424, 10.09], [9.83, 2.774, 5.763], [2.514, 5.866, 5.888], [5.71, 3.415, 8.236], [0.232, 2.061, 12.396], [1.819, 1.634, 12.482], [7.04, 8.724, 6.062], [8.947, 4.786, 10.55], [1.875, 0.147, 13.238], [8.46, 1.379, 8.244], [5.482, 3.697, 9.796], [9.959, 9.982, 17.613], [4.424, 7.41, 6.808], [8.514, 6.247, 10.998], [5.634, 8.903, 5.258], [5.634, 6.295, 11.382], [9.718, 3.565, 11.454], [9.16, 6.843, 7.601], [8.917, 5.226, 5.55], [3.519, 1.316, 9.867], [8.004, 7.287, 9.886], [3.354, 1.25, 6.739], [6.888, 8.104, 7.584], [0.524, 4.479, 11.841], [7.098, 3.296, 5.967], [4.581, 2.198, 6.228], [8.854, 0.055, 7.394], [2.61, 2.674, 13.43], [6.228, 3.533, 13.538], [1.863, 7.658, 7.685], [1.333, 1.654, 15.647], [5.503, 7.888, 10.954], [3.133, 9.719, 13.596], [8.114, 7.74, 5.315], [8.398, 1.343, 23.564], [5.97, 8.237, 18.553], [4.874, 3.341, 18.44], [5.589, 1.34, 23.614], [8.399, 4.845, 23.561], [1.917, 8.364, 19.831], [0.659, 3.092, 21.802], [3.154, 8.341, 23.565], [0.62, 7.765, 15.922], [8.397, 8.423, 15.797], [5.2, 5.083, 14.378], [9.693, 10.09, 23.19], [9.822, 4.792, 20.025], [3.149, 2.953, 19.433], [3.149, 1.348, 23.56], [7.296, 4.894, 19.932], [7.026, 1.342, 22.091], [7.293, 1.287, 19.971], [3.19, 6.591, 21.605], [6.395, 1.168, 16.339], [8.405, 8.344, 23.564], [-0.046, 6.235, 17.986], [9.795, 1.357, 19.302], [3.146, 4.845, 23.565], [5.588, 4.841, 23.615], [3.184, 3.099, 21.605], [8.841, 3.138, 19.51], [4.443, 6.592, 23.191], [0.703, 8.333, 17.829], [1.778, 4.843, 22.089], [3.753, 9.055, 16.465], [6.229, 4.75, 18.173], [8.896, 6.465, 19.589], [5.909, 3.092, 21.801], [9.696, 6.592, 23.186], [2.343, 2.72, 17.612], [7.341, -0.006, 14.339], [1.942, 1.304, 19.885], [5.013, 6.29, 18.736], [8.435, 3.091, 21.607], [6.011, 1.468, 18.404], [7.672, 6.61, 15.966], [7.026, 4.842, 22.09], [8.783, 10.066, 19.516], [8.438, 10.09, 21.607], [0.339, 4.843, 23.612], [7.289, 10.016, 18.12], [3.246, 10.163, 19.481], [0.339, 1.341, 23.618], [5.595, 8.344, 23.616], [5.912, 10.091, 21.798], [4.438, 3.092, 23.188], [7.346, 8.333, 20.018], [7.501, 6.661, 17.999], [5.914, 6.593, 21.804], [4.446, 10.09, 23.189], [0.662, 10.092, 21.802], [3.189, 10.089, 21.608], [4.522, 2.979, 15.345], [8.439, 6.594, 21.604], [-0.307, 3.498, 17.753], [1.781, 8.343, 22.091], [1.775, 1.343, 22.091], [4.468, 1.3, 19.736], [4.46, 8.466, 19.825], [0.665, 6.594, 21.796], [3.364, 5.346, 15.068], [9.689, 3.091, 23.191], [2.471, 4.864, 19.829], [7.03, 8.342, 22.092], [0.345, 8.341, 23.614], [6.467, 6.733, 14.315], [7.404, 3.048, 18.073], [4.705, 10.12, 17.931], [4.205, 10.503, 14.599], [2.797, 7.547, 17.457], [6.375, 1.359, 12.539], [0.624, 1.424, 17.507], [6.698, 8.68, 13.766], [2.554, 3.23, 15.474], [9.331, 1.43, 16.14], [1.09, 4.836, 15.896], [5.669, 1.513, 14.481], [2.879, 8.47, 14.625], [5.482, 8.115, 16.532], [1.567, 6.604, 12.888], [1.789, 6.63, 14.838], [8.125, -0.168, 16.255], [2.093, 10.057, 17.648], [9.863, 1.756, 14.224], [4.674, 5.842, 12.584], [9.071, 5.259, 15.987], [3.206, 6.738, 19.446], [6.221, 5.107, 16.203]]}, "run_times": ["melt and quench of 2 cells with the learned potential PET-MAD, 64 runs (166 atoms): 2,075 to 6,027 s each on 4 vCPUs (AMD EPYC, Intel Xeon).", "r²SCAN relaxation, 120 runs (166 atoms): 161 to 1,134 s each on 16 vCPUs (AMD EPYC, Intel Xeon).", "HSE06 single point, 3 runs (166 atoms): 475 to 554 s each on 16 vCPUs (AMD EPYC)."]}